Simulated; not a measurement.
{"formula": "Sr3WN4", "space_group": "Pmn2_1", "property": "point defect", "of": {"defect": "W on Sr's site", "site": ["Sr", "4b", 0.2433, 0.3255, 0.4989]}, "method": {"name": "HSE06 supercell at one k-point, with the atoms held where r²SCAN left them after a search in PBEsol, and corrected for its size", "program": "VASP 6.6.1, with our DFT code for the band gap and the permittivities, and pydefect 0.10.1 for the correction"}, "notes": ["VASP then ran HSE06 on six of the defect's structures and on the perfect cell, with the atoms held. Those are the states that were stable in r²SCAN or might become so, with any other spin that lay lowest in PBEsol but that neither of the two could hold, and the hybrid hasn't tested any other charge. The valence-band top is the perfect cell's highest level, moved by r²SCAN's step from its k-point to the true top, and the gap of 3.1 eV is HSE06's by our DFT code. These values leave out spin–orbit coupling, which hardly changes the ground state's gap.", "Where W has a partly filled d or f shell, its levels are less sure, since its structures and spins come from semilocal functionals, and a hybrid too can misplace such a shell.", "Each charge's spin was chosen at a k-point that splits degenerate levels, and in PBEsol unless another came close there, so a higher one may be the true one. Only the nearest neighbours are listed, so longer bonds may be left out.", "The remaining notes are on the crystal's structure and ground state.", "The gap in r²SCAN is typically 20 to 30% too narrow, by our tests."], "caution": "Some of these results are doubtful; see the notes after them.", "structure": {"cell": {"a": 7.922, "b": 6.885, "c": 5.69}, "sites": [["Sr", "2a", 0, 0.1437, 0], ["Sr", "4b", 0.2433, 0.3255, 0.4989], ["W", "2a", 0, 0.821, 0.4662], ["N", "2a", 0, 0.0878, 0.5459], ["N", "2a", 0, 0.8161, 0.142], ["N", "4b", 0.2023, 0.692, 0.5525]], "relaxed_in": "r²SCAN", "starting_structure": "a calculated one from the Open Quantum Materials Database"}, "values": {"host_band_gap_eV": 3.13, "stable_charges": [4, 3, 2, 1, 0], "further_charges_may_be_stable": true, "transition_levels": [{"charges": "+4/+3", "above_valence_band_eV": 1.16, "below_conduction_band_eV": 1.97}, {"charges": "+3/+2", "above_valence_band_eV": 1.28, "below_conduction_band_eV": 1.85}, {"charges": "+2/+1", "above_valence_band_eV": 2.22, "below_conduction_band_eV": 0.91}, {"charges": "+1/0", "above_valence_band_eV": 2.83, "below_conduction_band_eV": 0.3}]}, "ground_state": {"method": "r²SCAN", "program": "our DFT code", "energy_above_hull_meV_per_atom": 49, "magnetic_order": "none"}, "notes_on_the_results": {"notes": ["Charges from +4 to −2 were calculated, in a supercell of 64 atoms whose images lie 11.4 Å apart. There, at one mean-value k-point, away from Γ, VASP relaxed 32 defect structures with PBEsol, and then, with r²SCAN, the best at each charge that the defect held. A relaxation stops, often at its first step in the second functional, once it is predicted to gain under 4 meV more in the first or 8 meV in the second, and that gain is counted. One that runs out of steps may have up to 50 meV left. The size correction (after Kumagai and Oba) uses a static permittivity of 8.9 to 11.7 by axis. Of two sites it is on the one that is lowest at a charge of +4, by 0.28 eV in PBEsol. Its other charges were started only there, and on another site its levels may differ.", "A charge of −2 isn't counted, since its last carriers are probably the band's own, which only so small a cell holds near the defect.", "As the Fermi level rises through the gap, the defect's charge seems to go from +4 to +3, then +2, then +1, then 0, then −2. (+4/+3) lies 1.16 eV above the valence-band top and 1.97 eV below the conduction-band bottom. (+3/+2) lies 1.28 eV above the valence-band top and 1.85 eV below the conduction-band bottom. (+2/+1) lies 2.22 eV above the valence-band top and 0.91 eV below the conduction-band bottom. (+1/0) lies 2.83 eV above the valence-band top and 0.30 eV below the conduction-band bottom. (0/−2) isn't settled: at a charge of −1, a further hole may well be held like the one before it, but this method can't show by how much. Whatever that state's energy, the charges 0 and −2 cross 3.10 eV above the valence-band top and 0.03 eV below the conduction-band bottom. The charge of 0 may not be stable at all, since the state at a charge of −1 may lie lower.", "Counting from the valence-band top, the study from r²SCAN's energies, in the same gap, has (+4/+3) at 1.18 eV; (+3/+2) at 1.38 eV; (+2/+1) at 2.17 eV; (+1/0) at 2.73 eV.", "At a charge of +4, it has 4 N at 1.88 to 1.91 Å, where Sr had 4 N at 2.40 to 2.58 Å, and one N atom has moved 0.9 Å towards the defect's site. At a charge of +3, with one unpaired electron and 71% of the atoms' spin on one W, it has 4 N at 1.92 to 1.95 Å, where Sr had 4 N at 2.40 to 2.58 Å, and one N atom has moved 0.9 Å towards the defect's site. At a charge of +2, it has 4 N at 1.90 to 1.94 Å, where Sr had 4 N at 2.40 to 2.58 Å (of which 1 N is now 4.00 Å away), and lies 0.9 Å off the site, and 2 N atoms have moved 0.6 to 0.7 Å towards the defect's site. At a charge of +1, with one unpaired electron and 60% of the atoms' spin on one W, it has 4 N at 1.91 to 1.98 Å, where Sr had 4 N at 2.40 to 2.58 Å (of which 1 N is now 3.96 Å away), and lies 0.9 Å off the site, and 2 N atoms have moved 0.6 to 0.7 Å towards the defect's site. At a charge of 0, it has 4 N at 1.91 to 2.02 Å, where Sr had 4 N at 2.40 to 2.58 Å (of which 1 N is now 3.92 Å away), and lies 0.8 Å off the site.", "At a charge of −2 a carrier has a wide orbital, which in so small a cell gains up to 0.11 eV too much by exchange with itself, so it may be bound that much less.", "In r²SCAN another spin lay about as low at a charge of 0. The hybrid may not have been run with that spin, so such a charge may be more stable than it seems here.", "The charge +3 is stable by only 0.06 eV, which is within this method's error, so it may not be stable at all. HSE06 often makes so wide a gap too narrow, by a few tenths of an eV or, in the widest, by over 2 eV, so levels may lie further from one edge or both than is given, and one just inside the true gap may be missed.", "The remaining notes are on the crystal's structure and ground state.", "The crystal lies 49 meV per atom above another structure of this formula, one built by analogy with a form of Sr₃MoN₄, in space group C2/c."], "on_the_method": {"known_error": "This sort of defect wasn't checked systematically, but donors' levels deeper than 0.1 eV were 0.3 eV from measured ones on average, and anion vacancies' 0.5 eV."}}, "run_times": {"this_property": ["Our DFT code, r²SCAN single point (16 atoms, 36 k-points): 10 s on 4 vCPUs (AMD EPYC).", "Our DFT code, HSE06 single point with band energies (16 atoms, 36 k-points, bands at 1 k-point): 65 s on 16 vCPUs (AMD EPYC).", "Our DFT code, r²SCAN single point with band energies (16 atoms, 90 k-points, bands at 4 k-points): 20 s on 4 vCPUs (AMD EPYC).", "Our DFT code, r²SCAN DFPT Γ-point phonons, permittivity and Born charges with their ground state (16 atoms, 48 k-points, further k-points of its own for the field's response): 57 s on 16 vCPUs (AMD EPYC).", "pydefect, finite-size charge corrections, 40 runs: 2 to 3 s each on 4 vCPUs, summing to 1.7 min.", "Its runs, timed or not, include those on the perfect crystal, and the semilocal search for the defect's structures."]}}